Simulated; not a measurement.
{"formula": "CaV2O6", "space_group": "C2/m", "property": "the electronic and static permittivities, Born charges and optical vibrations at Γ", "method": {"name": "the dielectric response, starting from the crystal as relaxed in HSE06+D3", "program": "our DFT code", "run_in": "HSE06+D3", "as_run": ["Our DFT code calculated the response to a field and the vibrations at Γ by perturbation theory in HSE06+D3, for the relaxed crystal. The force constants come from a coarser k-mesh than usual, and are corrected by the change that r²SCAN shows between the two."], "by_quantity": ["birefringence: HSE06+D3, of the electrons alone, at long wavelengths; in size", "refractive index: HSE06+D3, of the electrons alone, at long wavelengths"], "in_general": "Perturbation theory gives the electronic permittivity and, except in most magnets, the Born charges. Where it can't take the ground state's functional, another stands in. Harmonic vibrations give the ions' part. Against measurements, r²SCAN's electronic permittivity was typically 5% off (HSE06's 2%), at worst 31% high or 66% low, and the top frequency 3%. Across 120 crystals, r²SCAN's static permittivity was typically 4% off below 20, and 21% above. Our DFT code gives the electrons' response and force constants. A repeat uses VASP. Our own scripts take slopes where runs give only forces or Berry phases, impose symmetry and sum rules, find the modes, and apply Gonze and Lee's formulas."}, "notes": ["Our DFT code calculated the response to a field and the vibrations at Γ by perturbation theory in HSE06+D3, for the relaxed crystal. The force constants come from a coarser k-mesh than usual, and are corrected by the change that r²SCAN shows between the two."], "values": {"electronic_permittivity": 3.59, "static_permittivity": 10.7, "refractive_index": 1.894, "birefringence": 0.16, "lowest_optical_vibration_at_Γ_in_cm⁻¹": 113, "highest_vibration_at_Γ_without_the_longitudinal_shift_in_cm⁻¹": 1043, "highest_vibration_at_Γ_with_the_longitudinal_shift_in_cm⁻¹": 1097}, "structure": {"cell": {"a": 9.765, "b": 3.619, "c": 7.055, "beta": 104.59}, "sites": [["Ca", "2a", 0, 0, 0], ["V", "4i", 0.2288, 0, 0.6674], ["O", "4i", 0.0771, 0, 0.7165], ["O", "4i", 0.2542, 0, 0.3992], ["O", "4i", 0.3531, 0, 0.8767]], "relaxed_in": "HSE06+D3", "starting_structure": "a calculated one from the Materials Project"}, "notes_on_the_results": {"notes": ["Electronic permittivity ε∞, with the ions held: 3.95 along b, and from 3.34 to 3.47 in the plane of a and c, with a mean of 3.59. Well below the gap and above the vibrations, the mean gives a refractive index of 1.894, and the birefringence is 0.160.", "Born charges in e, as means over directions: Ca +2.84 (principal values +2.40, +3.02 and +3.11), V +4.36 (principal values +3.54, +3.87 and +5.66), O1 −1.52 (principal values −3.08, −0.79 and −0.68), O2 −2.35 (principal values −4.60, −1.91 and −0.53), O3 −1.91 (principal values −3.50, −1.47 and −0.77).", "Static permittivity, with the ions free and the cell held: 15.6 along b, and from 7.80 to 8.78 in the plane of a and c, with a mean of 10.7. Of the 7.13 that the ions add to the mean, 1.59 comes from the vibration at 355 cm⁻¹ (kinetic energy 74% O and 20% Ca), 1.32 from that at 504 cm⁻¹ (91% O) and 1.19 from that at 201 cm⁻¹ (79% Ca and 16% O). The lowest vibration that adds 0.1 or more is at 125 cm⁻¹ (78% O and 18% Ca), and adds 0.60. The polar vibrations' mean frequency, weighted by what each adds and taken over inverse squares, is 253 cm⁻¹.", "Optical vibrations at Γ, without the longitudinal shift, run from 113 to 1043 cm⁻¹, and number 24. The lowest one's kinetic energy is 66% O and 34% V, and the highest one's 80% O and 20% V. With the field that a long polar wave brings, the highest frequency in any direction is 1097 cm⁻¹, and that vibration's kinetic energy is 72% O and 27% V."]}, "run_times": {"this_calculation": ["Our DFT code, HSE06+D3 DFPT Γ-point phonons with their ground state (9 atoms, 60 k-points): 6.0 min on 16 vCPUs (Intel Xeon).", "Our DFT code, r²SCAN DFPT Γ-point phonons with their ground state, 2 runs (9 atoms): 8 s (60 k-points) and 8 s (100 k-points) on 16 vCPUs (AMD EPYC).", "Our DFT code, HSE06 single point (9 atoms, 24 k-points): 6 s on 16 vCPUs (AMD EPYC).", "Our DFT code, HSE06 DFPT permittivity and Born charges with their ground state (9 atoms, 24 k-points, 24-point k-mesh for the field's response in a reduced basis, 32-point k-mesh for the exact exchange in that response): 21 min on 32 vCPUs (AMD EPYC).", "Together these used 13 vCPU-hours."]}}